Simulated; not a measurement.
{"title": "H₂O breaking the Ge–Ge back bond of (*Ge)₃GeBr, on Ge(111), with one Br on each top Ge atom", "sort": "cleavage of a back bond", "process": "chemical etching, by neutral molecules or atoms in a vacuum, with no ions, light or solvent", "equation": "(*Ge)₃GeBr + H₂O(g) → (*Ge)₂GeBr(OH) + *GeH", "notation": "A star marks an atom that is bound to the rest of the solid, a dot a dangling bond, and (g) one molecule or atom in the gas.", "surface": "Ge(111), with one Br on each top Ge atom. It was made from the H-ended face, with Br in place of each H.", "molecules": ["H₂O, water"], "series": [{"series": "A molecule breaks one of a surface atom's bonds (the proton's relay: none; the surface: Ge(111), with one Br on each top Ge atom; the site: 1; the bond: to *Ge (a back bond); the atom's end groups: Br; the atom's bonds to the solid: 3)", "what_changes": "the etchant", "here": "H₂O"}, {"series": "A molecule breaks one of a surface atom's bonds (the etchant: H₂O; the proton's relay: none; the atom's end groups: Br; the atom's bonds to the solid: 3; the kind of bond: one to the solid)", "what_changes": "the surface and its site", "here": "Ge(111), with one Br on each top Ge atom; site 1; (*Ge)₃GeBr; bond to *Ge (a back bond)"}, {"series": "A molecule breaks one of a surface atom's bonds (the etchant: H₂O; the proton's relay: none; the surface: Ge(111), with one Br on each top Ge atom; the site: 1; the atom's end groups at first: Br; the kind of bond: one to the solid; the earlier steps' gas: Br₂)", "what_changes": "the number of earlier steps on that atom", "here": "0, (*Ge)₃GeBr, bond to *Ge (a back bond)"}, {"series": "A molecule breaks one of a surface atom's bonds (the etchant: H₂O; the proton's relay: none; the surface: Ge(111), with one X on each top Ge atom; the site: 1; the bond: to *Ge (a back bond); the atom's end groups: X; the atom's bonds to the solid: 3)", "what_changes": "the halogen X", "here": "Br"}], "method": {"slab": "The slab was cut from the bulk crystal, with 3 bilayers and an H-capped back. The lowest bilayer and its H are held. For this record DFT relaxed all but the 27 held atoms of the slab's 72 (Ge₅₄H₉Br₉), in a periodic cell of 12.00 by 12.00 Å at 120° (1.25 nm²) that is 27.5 Å high.", "dft": "Plane-wave PAW DFT in our DFT code, with a cutoff of 540 eV (around which the plane waves fade out), a 2×2 mesh of k-points shifted from Γ by 0.5 and 0.5 of a step, Gaussian smearing of 0.01 eV and a dipole correction. Each gas is one molecule in a box, at the same cutoff. Structures were converged on r²SCAN+rVV10's own forces, to 0.03 eV/Å unless a doubt says otherwise, by our optimiser, in which a learned potential only chooses the next point. Each energy is then a single point with a search for lower electronic states, magnetic ones included. The values in HSE06-D3(BJ), rev-vdW-DF2 and RPBE are such single points on r²SCAN+rVV10's structures, and not those methods' own minima or saddles. RPBE has no dispersion term, so can put a state that dispersion binds, as it does a large adsorbed molecule, far too high. VASP 6.6.1 repeated r²SCAN+rVV10's single points, with its own PAW datasets and a cutoff of 600 eV.", "search": "Paths were searched with the potential PET-MAD (PET-MAD-S 1.6, learned from r²SCAN without spin), with D3(BJ) added. From 3 choices of reacting atoms it relaxed 98 poses with the bonds half made, tried to climb from 4 of them to saddles, and drove the bonds from 10 other starts, and found 7 paths, repeats included. 2 of the lowest paths were then tried in DFT. The record gives one that runs downhill from the gas if there is one, and otherwise the lowest, preferring those without side reactions. Each saddle has a negative curvature in DFT, and was followed down on both sides. A lower path, or another reaction altogether, may exist. Any barrier between the gas and the path's start wasn't searched for in DFT. Beside those counts, a second search from 26 new starts, with another learned potential, offered DFT one further path. The lowest product was also sought by a second search, from new starts.", "clusters": "A value “on a cluster” is the slab's in HSE06-D3(BJ), plus the named method's less HSE06-D3(BJ)'s on H17BrGe7O, which is cut from each structure around the reacting atoms, with H on its 15 cut bonds. A gas is its own cluster. Those runs are our DFT code's, all-electron and scalar-relativistic, with the functionals in x2c-TZVPPall with added diffuse functions, and with no counterpoise correction. Whatever the cluster leaves out, such as most of a molecule's binding by dispersion, stays the hybrid's. As a test of the cut, the change from r²SCAN+rVV10 to HSE06-D3(BJ) in the barrier differs by 0.04 eV between cluster and slab, or 1% of that value.", "zero_point_terms": "They are harmonic, from the vibrations of 11 atoms at and around the reacting bonds, with all the others held.", "warnings": "The optimiser's points go through the program's interface for dynamics, which can warn of a trajectory's energy whenever the search jumps to an unrelated structure. A real change of electronic state at a given structure shows against its single point, and is then listed as a doubt."}, "known_errors": ["Where 17 saddles from the same search were set against experiments, mostly for small molecules on silicon and metals, r²SCAN+rVV10's energy from the gas was off by 0.38 eV on average (70% of their mean size), and too low in 16. Against seven measured activation energies of eliminations from silanes, halodisilanes and germanes in the gas, r²SCAN+rVV10 with zero-point terms was off by 0.18 eV on average (8%), and missed our mark on the changes between like reactions (0.28 eV off, or about 100% of their mean size). On those molecules ωB97M-V (7%) and CCSD(T) (5%) met our marks. The highest step of one atom's removal didn't predict the measured activation energies of eight whole etches of Si and SiO₂, and missed our mark. Three of those, all by halogens or their atoms, had a stage for which no path to a stable product was found, and the other five were off by 0.8 eV on average (about 80%).", "In a random 44 steps with a whole barrier, a harder search from another seed moved that by a mean 0.04 eV (3%), and lowered no highest saddle by over 0.05 eV, but in two it found only a barrier 0.3 or 0.5 eV (5 or 48%) higher. Of eight with a partial or stray path, it lowered one by 1.05 eV (75% of those barriers' mean). Of 11 with no barrier, it gave a saddle in one. ", "Energies are electronic ones, extrapolated to no smearing, with no zero-point, thermal or entropy terms and no spin–orbit coupling. They hold for this slab and coverage, and the slab's size wasn't varied for this case."], "reacting_bonds": {"mechanism_searched": "The reacting Ge atom gains OH, and the Ge atom from which it parts gains H.", "site_and_mechanism": "directly", "bonds_to_form": ["Ge46–O73", "Ge39–H74"], "bonds_to_break": ["O73–H74", "Ge46–Ge39"]}, "outcome": "One saddle was found on the path.", "values": [{"quantity": "barrier", "definition": "The energy of the saddle less that of the path's start.", "eV": {"r²SCAN+rVV10": 2.63, "HSE06-D3(BJ)": 2.86, "rev-vdW-DF2": 2.55, "RPBE": 3.09, "ωB97M-V on a cluster": 2.88, "r²SCAN+rVV10 in VASP": 2.64}, "agreement": "The slab's 3 methods with dispersion span 0.31 eV, or 12% of r²SCAN+rVV10's value.", "zero_point_term_to_add_eV": {"r²SCAN+rVV10": -0.1}}, {"quantity": "saddle's energy from the gas", "definition": "The energy of the saddle less that of the reactants apart. It's negative where the saddle lies below the gas's level.", "eV": {"r²SCAN+rVV10": 2.46, "HSE06-D3(BJ)": 2.71, "rev-vdW-DF2": 2.43, "RPBE": 3.12, "ωB97M-V on a cluster": 2.75, "r²SCAN+rVV10 in VASP": 2.47}, "agreement": "The slab's 3 methods with dispersion agree on the sign, and span 0.28 eV, or 11% of r²SCAN+rVV10's value. RPBE, without dispersion, has the same sign as r²SCAN+rVV10.", "zero_point_term_to_add_eV": {"r²SCAN+rVV10": -0.06}}, {"quantity": "reverse barrier", "definition": "The energy of the saddle less that of the path's end.", "eV": {"r²SCAN+rVV10": 1.15, "HSE06-D3(BJ)": 1.21, "rev-vdW-DF2": 1.09, "RPBE": 1.13, "ωB97M-V on a cluster": 1.36, "r²SCAN+rVV10 in VASP": 1.13}, "agreement": "The slab's 3 methods with dispersion span 0.12 eV, or 10% of r²SCAN+rVV10's value.", "zero_point_term_to_add_eV": {"r²SCAN+rVV10": -0.06}}, {"quantity": "largest rise", "definition": "Each method's own largest rise from one state to a later one, between the reactants and the products, among the states that it calculated. In r²SCAN+rVV10 it's from the path's start to the saddle.", "eV": {"r²SCAN+rVV10": 2.63, "HSE06-D3(BJ)": 2.86, "rev-vdW-DF2": 2.55, "RPBE": 3.12, "ωB97M-V on a cluster": 2.88, "r²SCAN+rVV10 in VASP": 2.64}, "agreement": "The slab's 3 methods with dispersion span 0.31 eV, or 12% of r²SCAN+rVV10's value.", "zero_point_term_to_add_eV": {"r²SCAN+rVV10": -0.1}}, {"quantity": "adsorption energy", "definition": "The energy of the path's start less that of the reactants apart. It's negative where the gas binds, before it reacts. Only places near the reacting sites were searched.", "eV": {"r²SCAN+rVV10": -0.17, "HSE06-D3(BJ)": -0.14, "rev-vdW-DF2": -0.13, "RPBE": 0.04, "ωB97M-V on a cluster": -0.13, "r²SCAN+rVV10 in VASP": -0.17}, "agreement": "The slab's 3 methods with dispersion agree on the sign, and span 0.04 eV, or 24% of r²SCAN+rVV10's value. RPBE, without dispersion, has the opposite sign to r²SCAN+rVV10.", "zero_point_term_to_add_eV": {"r²SCAN+rVV10": 0.04}}, {"quantity": "reaction energy", "definition": "The energy of the path's end less that of the reactants apart. It's negative where the step releases energy. The product is the minimum in which this path ends, and may not be the lowest.", "eV": {"r²SCAN+rVV10": 1.31, "HSE06-D3(BJ)": 1.5, "rev-vdW-DF2": 1.34, "RPBE": 1.99, "ωB97M-V on a cluster": 1.38, "r²SCAN+rVV10 in VASP": 1.33}, "agreement": "The slab's 3 methods with dispersion agree on the sign, and span 0.19 eV, or 15% of r²SCAN+rVV10's value. RPBE, without dispersion, has the same sign as r²SCAN+rVV10.", "zero_point_term_to_add_eV": {"r²SCAN+rVV10": -0.01}}], "rate_constants": {"about": "log₁₀ of rates in s⁻¹ over one saddle at one site, by harmonic transition-state theory. Each takes its method's energies, and r²SCAN+rVV10's quantum vibrations of the atoms that the zero-point terms cover, with those under 50 cm⁻¹ raised to that. The spread is that of the methods with dispersion. It isn't the whole error, since tunnelling, other paths, anharmonic motion and the other atoms' entropy are left out. None is given where a barrier is too low for the theory, or from a molecule that the method binds by under 3kT. They haven't been checked against measurements, and aren't rates of growth or etching.", "tables": [{"of": "From the gas over the saddle. It's for a free site and an ideal gas at 1 Torr, and holds while adsorbed molecules mostly desorb again. None is given where they would mostly fill the site.", "rates": [{"celsius": 25, "log10_per_second": {"r²SCAN+rVV10": -38.1, "HSE06-D3(BJ)": -42.4, "rev-vdW-DF2": -37.5, "RPBE": -49.3, "ωB97M-V on a cluster": -42.9}, "spread_in_decades": 5.4}, {"celsius": 250, "log10_per_second": {"r²SCAN+rVV10": -20.8, "HSE06-D3(BJ)": -23.3, "rev-vdW-DF2": -20.5, "RPBE": -27.2, "ωB97M-V on a cluster": -23.6}, "spread_in_decades": 3.1}, {"celsius": 600, "log10_per_second": {"r²SCAN+rVV10": -11.5, "HSE06-D3(BJ)": -13.0, "rev-vdW-DF2": -11.3, "RPBE": -15.3, "ωB97M-V on a cluster": -13.2}, "spread_in_decades": 1.9}]}, {"of": "From the path's start over the saddle. The molecule can desorb instead, so this doesn't rank gases by how readily they react.", "rates": [{"celsius": 25, "log10_per_second": {"r²SCAN+rVV10": -31.9, "HSE06-D3(BJ)": -35.7, "rev-vdW-DF2": -30.6, "RPBE": null, "ωB97M-V on a cluster": -36.1}, "spread_in_decades": 5.5}]}, {"of": "Backwards from the path's end over the saddle.", "rates": [{"celsius": 25, "log10_per_second": {"r²SCAN+rVV10": -5.9, "HSE06-D3(BJ)": -6.9, "rev-vdW-DF2": -4.9, "RPBE": -5.6, "ωB97M-V on a cluster": -9.5}, "spread_in_decades": 4.6}, {"celsius": 250, "log10_per_second": {"r²SCAN+rVV10": 2.2, "HSE06-D3(BJ)": 1.6, "rev-vdW-DF2": 2.7, "RPBE": 2.3, "ωB97M-V on a cluster": 0.1}, "spread_in_decades": 2.6}, {"celsius": 600, "log10_per_second": {"r²SCAN+rVV10": 6.5, "HSE06-D3(BJ)": 6.1, "rev-vdW-DF2": 6.8, "RPBE": 6.5, "ωB97M-V on a cluster": 5.2}, "spread_in_decades": 1.6}]}]}, "notes": ["A separate search over sites and conformers found no product of this equation alone that lies more than 0.05 eV below this path's."], "states": {"about": "All of these are r²SCAN+rVV10's, unless a key names another method. An atom's number is its place in the cell, and a bonded neighbour is any atom within about 1.3 times the sum of the covalent radii, which at a saddle can be a mere contact. Energies count from the surface before the step, with any arriving gas far away. An imaginary wavenumber is from DFT's curvature along a direction that the optimiser's model gave, so its size is a lower limit. Stiff vibrations are the harmonic ones above 1300 cm⁻¹, of the atoms around the reacting bonds alone. Bader's charges are left out where their basins were doubtful, and on a slab with covalent bonds between like atoms, where their signs can mislead. Löwdin's are on another scale, and are too positive by the electrons that their orbitals miss, as their mean shows. A slab's gap and edges are those of the whole thin slab at its k-points, surface states and underside included, so they aren't the material's own. Those points omit Γ, so they can overstate even the slab's gap, and serve only to compare states. Where a molecule has no bound empty level, its LUMO is a state of its box. The dipole is the whole cell's, and is positive where its positive end is on top.", "in_order": [{"state": "the surface before the step", "is": "a minimum", "lengths_Å": {"Ge46–Ge39": 2.44}, "bonded_neighbours_Å": {"Ge39": "Ge54 2.44, Ge46 2.44, Ge48 2.44, Ge30 2.45", "Ge46": "Br64 2.31, Ge39 2.44, Ge40 2.44, Ge37 2.44"}, "loewdin_charges_e": {"Ge39": -0.01, "Ge46": 0.26, "mean of all atoms": 0.03}, "gap_eV": {"r²SCAN+rVV10": 1.31, "HSE06-D3(BJ)": 1.69}, "band_edges_from_the_vacuum_eV": {"r²SCAN+rVV10": {"highest_filled": -5.82, "lowest_empty": -4.51}, "HSE06-D3(BJ)": {"highest_filled": -6.05, "lowest_empty": -4.36}}, "dipole_e_Å": -0.87}, {"state": "the arriving gas", "is": "a molecule of H₂O", "lengths_Å": {"O73–H74": 0.96}, "stiff_vibrations_per_cm": [1642, 3811, 3913], "bonded_neighbours_Å": {"O73": "H74 0.96, H75 0.96", "H74": "O73 0.96"}, "loewdin_charges_e": {"O73": -0.73, "H74": 0.43, "mean of all atoms": 0.04}, "homo_lumo_gap_eV": {"r²SCAN+rVV10": 7.22, "HSE06-D3(BJ)": 7.97}}, {"state": "the path's start", "is": "a minimum", "energy_eV": -0.17, "lengths_Å": {"Ge46–O73": 5.45, "Ge39–H74": 4.78, "O73–H74": 0.96, "Ge46–Ge39": 2.44}, "stiff_vibrations_per_cm": [1632, 3779, 3880], "bonded_neighbours_Å": {"Ge39": "Ge54 2.44, Ge46 2.44, Ge48 2.44, Ge30 2.45", "Ge46": "Br64 2.31, Ge40 2.44, Ge39 2.44, Ge37 2.44", "O73": "H75 0.96, H74 0.96", "H74": "O73 0.96"}, "loewdin_charges_e": {"Ge39": -0.01, "Ge46": 0.26, "O73": -0.72, "H74": 0.39, "mean of all atoms": 0.03}, "gap_eV": {"r²SCAN+rVV10": 1.31, "HSE06-D3(BJ)": 1.69}, "dipole_e_Å": -1.14}, {"state": "the saddle", "is": "a saddle", "energy_eV": 2.46, "lengths_Å": {"Ge46–O73": 1.83, "Ge39–H74": 1.63, "O73–H74": 1.32, "Ge46–Ge39": 3.6}, "angles_deg": {"H74–O73–Ge46": 87, "Ge39–Ge46–O73": 54, "O73–H74–Ge39": 162, "Ge46–Ge39–H74": 23}, "imaginary_wavenumber_per_cm": 776, "stiff_vibrations_per_cm": [1520, 3533], "bonded_neighbours_Å": {"Ge39": "H74 1.63, Ge30 2.37, Ge54 2.41, Ge48 2.43", "Ge46": "O73 1.83, Br64 2.30, Ge40 2.48, Ge37 2.50", "O73": "H75 0.98, Ge46 1.83", "H74": "Ge39 1.63"}, "loewdin_charges_e": {"Ge39": -0.16, "Ge46": 0.63, "O73": -0.62, "H74": 0.16, "mean of all atoms": 0.03}, "gap_eV": {"r²SCAN+rVV10": 1.17, "HSE06-D3(BJ)": 1.57}, "dipole_e_Å": -0.81}, {"state": "the path's end", "is": "a minimum", "energy_eV": 1.31, "lengths_Å": {"Ge46–O73": 1.79, "Ge39–H74": 1.56, "O73–H74": 2.28, "Ge46–Ge39": 3.31}, "stiff_vibrations_per_cm": [1908, 3733], "bonded_neighbours_Å": {"Ge39": "H74 1.56, Ge30 2.41, Ge54 2.42, Ge48 2.43", "Ge46": "O73 1.79, Br64 2.32, Ge40 2.49, Ge37 2.50", "O73": "H75 0.97, Ge46 1.79", "H74": "Ge39 1.56"}, "loewdin_charges_e": {"Ge39": 0.19, "Ge46": 0.66, "O73": -0.7, "H74": -0.09, "mean of all atoms": 0.03}, "gap_eV": {"r²SCAN+rVV10": 1.38, "HSE06-D3(BJ)": 1.76}, "dipole_e_Å": -0.8}]}, "structures": {"about": "Positions in Å of the reacting groups and the atoms that hold them, with the vacuum along +z. The minima and saddles are r²SCAN+rVV10's. The slab is periodic in its plane, so two bonded atoms may be printed a cell apart.", "the path's start": "Ge30 4.00 4.62 11.62; Ge37 2.00 8.08 14.06; Ge39 4.00 4.62 14.07; Ge40 6.01 8.08 14.06; Ge46 4.01 6.93 14.84; Ge48 6.00 3.46 14.85; Ge54 2.00 3.46 14.84; Br64 4.03 6.94 17.15; O73 3.81 4.64 19.78; H74 4.02 4.58 18.85; H75 3.02 5.19 19.81", "the saddle": "Ge30 4.02 4.59 11.47; Ge37 2.03 8.06 14.24; Ge39 4.03 4.60 13.84; Ge40 6.00 8.19 14.23; Ge46 4.04 7.70 15.68; Ge48 5.94 3.38 14.73; Ge54 2.07 3.51 14.72; Br64 3.93 8.51 17.83; O73 4.49 6.05 16.33; H74 4.32 5.59 15.10; H75 3.82 5.61 16.89", "the path's end": "Ge30 4.00 4.48 11.49; Ge37 2.02 8.18 14.22; Ge39 4.01 4.61 13.90; Ge40 6.00 8.19 14.21; Ge46 4.02 7.48 15.55; Ge48 6.00 3.56 14.80; Ge54 2.02 3.58 14.80; Br64 4.00 8.16 17.77; O73 4.05 5.75 16.00; H74 4.02 6.16 13.76; H75 4.01 5.62 16.96"}, "run_times": ["r²SCAN+rVV10 relaxation in our DFT code, with the learned potential PET-MAD choosing the steps, 7 runs (72 to 75 atoms): 64 to 253 s each on 16 vCPUs (AMD EPYC, Intel Xeon).", "r²SCAN+rVV10 single point in our DFT code, with a search for lower electronic states, 10 runs (72 to 75 atoms): 94 to 462 s each on 16 vCPUs (AMD EPYC, Intel Xeon).", "search for the step's paths with the learned potential PET-MAD and D3(BJ) (75 atoms): 1,649 s on 16 vCPUs (AMD EPYC).", "starts for a second search with the learned potential PET-MAD and D3(BJ) (75 atoms): 224 s on 8 vCPUs (AMD EPYC).", "searches for saddles and their ends with a learned potential, and not DFT (75 atoms): 54 s on one shared H100.", "single points on a second search's paths with the learned potential PET-MAD and D3(BJ) (75 atoms): 34 s on 4 vCPUs (Intel Xeon).", "r²SCAN+rVV10 relaxation of a molecule in our DFT code, with the learned potential PET-MAD choosing the steps (3 atoms): 9 s on 8 vCPUs (AMD EPYC).", "r²SCAN+rVV10 single point of a molecule in our DFT code, with a search for lower electronic states (3 atoms): 13 s on 8 vCPUs (AMD EPYC).", "r²SCAN+rVV10 search for saddles and their ends in our DFT code, with the learned potential PET-MAD choosing the steps (75 atoms): 1,020 s on 16 vCPUs (AMD EPYC).", "search for the lowest product with the learned potential PET-MAD and D3(BJ) (75 atoms): 204 s on 16 vCPUs (AMD EPYC).", "first guesses at the step's saddles with the learned potential PET-MAD and D3(BJ) (75 atoms): 164 s on 16 vCPUs (AMD EPYC).", "relaxations with a learned potential, and not DFT (75 atoms): 41 s on one shared H100.", "checks of the proposed structures with the learned potential PET-MAD and D3(BJ) (75 atoms): 16 s on 8 vCPUs (AMD EPYC).", "rev-vdW-DF2 single point of a molecule in our DFT code, with a search for lower electronic states (3 atoms): 9 s on 8 vCPUs (AMD EPYC).", "RPBE single point of a molecule in our DFT code, with a search for lower electronic states (3 atoms): 6 s on 8 vCPUs (AMD EPYC).", "HSE06-D3(BJ) single point of a molecule in our DFT code, with a search for lower electronic states (3 atoms): 11 s on 8 vCPUs (AMD EPYC).", "rev-vdW-DF2 single point in our DFT code, with a search for lower electronic states (72 atoms): 215 s on 16 vCPUs (Intel Xeon).", "RPBE single point in our DFT code, with a search for lower electronic states (72 atoms): 76 s on 16 vCPUs (AMD EPYC).", "HSE06-D3(BJ) single point in our DFT code, with a search for lower electronic states (72 atoms): 660 s on 16 vCPUs (AMD EPYC).", "rev-vdW-DF2 single points on 3 structures in our DFT code, with a search for lower electronic states (75 atoms): 282 s on 16 vCPUs (AMD EPYC).", "RPBE single points on 3 structures in our DFT code, with a search for lower electronic states (75 atoms): 529 s on 16 vCPUs (AMD EPYC 9755).", "HSE06-D3(BJ) single points on 3 structures in our DFT code, with a search for lower electronic states (75 atoms): 3,262 s on 16 vCPUs (AMD EPYC).", "r²SCAN+rVV10 force constants by finite differences in our DFT code, 4 runs (72 to 75 atoms): 615 to 1,872 s each on 16 vCPUs (AMD EPYC, AMD EPYC 9755, Intel Xeon).", "r²SCAN+rVV10 force constants by finite differences in our DFT code (3 atoms): 32 s on 8 vCPUs (AMD EPYC).", "single points of a molecule or a capped cluster in HSE06-D3(BJ), ωB97M-V, r²SCAN+rVV10, in a triple-zeta basis, in our DFT code, 5 runs (3 to 26 atoms): 2 to 90 s each on 8 vCPUs (AMD EPYC, Intel Xeon)."]}